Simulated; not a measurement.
{"formula": "Cs2KAt3", "space_group": "P-3m1", "property": "band gap", "method": {"name": "HSE06, without phonons or spin–orbit coupling, but for the values that name the coupling", "program": "dft", "known_error": "We have no test against measurement on compounds of At, and in our tests on ten ionic halides to which it gave 4 to 6 eV, HSE06 was 1.1 to 2.6 eV narrower than the measured band gap."}, "notes": ["The change that spin–orbit coupling makes to the gap is from HSE06 made self-consistent with it.", "The remaining notes are on the crystal's structure and ground state.", "Nearly all the compounds of At from which the hull is built are copies of like elements' compounds, so a missing competing phase is likelier than usual.", "Spin–orbit coupling, left out unless a result names it, is strong in At. In our r²SCAN tests it raised four astatides' formation energies by 0.2 eV per At atom, lowered KAtF₄'s by as much, and narrowed the astatides' gaps by up to 0.9 eV."], "structure": {"cell": {"a": 5.352, "c": 13.331}, "sites": [["Cs", "2d", "1/3", "2/3", 0.3224], ["K", "1a", 0, 0, 0], ["At", "1b", 0, 0, 0.5], ["At", "2d", "1/3", "2/3", 0.8557]], "relaxed_in": "r²SCAN+rVV10", "starting_structure": "a guess, made by putting other elements into another crystal's structure, with its cell estimated from like compounds, by learned potentials and a fit to DFT's volumes"}, "values": {"band_gap_eV": 4.02, "gap_type": "direct", "valence_top_at": "Γ", "conduction_bottom_at": "Γ", "least_direct_gap_eV": 4.02, "band_gap_with_spin_orbit_eV": 3.12, "least_direct_gap_with_spin_orbit_eV": 3.12}, "ground_state": {"method": "r²SCAN+rVV10", "program": "dft", "energy_above_hull_meV_per_atom": 33, "band_gap_eV": 3.58, "band_gap_with_spin_orbit_eV": 2.76, "magnetic_order": "none"}, "run_times": {"this_property": ["HSE06 single point with band energies (6 atoms, 36 k-points, bands at 3 k-points): 32 s on 16 vCPUs (Intel Xeon).", "HSE06 single point (6 atoms, 9 k-points): 7 s on 16 vCPUs (Intel Xeon).", "HSE06+SOC single point (6 atoms, 9 k-points): 57 s on 16 vCPUs (Intel Xeon).", "Together these used 26 vCPU-minutes."]}}